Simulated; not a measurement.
{"formula": "Sn4GeSe5", "space_group": "I4", "property": "electric field gradients and quadrupole couplings", "method": {"name": "r²SCAN+rVV10", "program": "dft", "known_error": "In our tests on 74 crystals, 83 quadrupole couplings of various elements lay typically 10% from the measured ones, and within 25% four times in five, though small ones can be far off."}, "notes": ["The gradients are for atoms at rest. Vzz is the tensor's principal value of largest size. A coupling is the size of eQVzz/h, for the isotope's tabulated quadrupole moment Q (Stone, IAEA, INDC(NDS)-0833, 2021). A site's number counts its element's sites in the structure's order.", "Spin–orbit coupling is left out, which can move the gradients at and beside Sn. In our tests it moved some heavy elements' by next to nothing, and Bi's in Bi₂Se₃ by over half.", "The remaining notes are on the crystal's structure and ground state.", "With spin–orbit coupling a gap in r²SCAN+rVV10 is usually too narrow, so it needn't be nearer the real one than the gap without."], "caution": "The crystal's structure or ground state is in some doubt; see the notes after the results.", "values": {"sites": {"Sn": {"Vzz_1e21_V_per_m2": -1.46, "asymmetry": 0.23}, "Ge": {"Vzz_1e21_V_per_m2": -3.98, "asymmetry": 0.0, "Vzz_axis": "along c (towards a neighbouring Se)", "isotope": "73Ge", "quadrupole_coupling_size_MHz": 18.9, "highest_NQR_line_MHz": 3.14}, "Se1": {"Vzz_1e21_V_per_m2": 4.0, "asymmetry": 0.0}, "Se2": {"Vzz_1e21_V_per_m2": -1.23, "asymmetry": 0.62}}}, "structure": {"cell": {"a": 9.36, "c": 5.984}, "sites": [["Sn", "8c", 0.1005, 0.3005, 0], ["Ge", "2a", 0, 0, 0.4804], ["Se", "2a", 0, 0, 0.0498], ["Se", "8c", 0.099, 0.2902, 0.525]], "relaxed_in": "r²SCAN+rVV10", "starting_structure": "a calculated one from the Alexandria database"}, "ground_state": {"method": "r²SCAN+rVV10", "program": "dft", "energy_above_hull_meV_per_atom": 54, "magnetic_order": "none"}, "notes_on_the_results": {"notes": ["By Löwdin's projections, Ge's p orbital along the axis of Vzz holds 0.66 electrons, and the two across it 0.64 each on average. These counts move charge from anions to cations, so they compare only between sites with like neighbours, and to about 0.03 electron. In our tests an imbalance of under 0.2 electron followed the gradient poorly.", "The remaining notes are on the crystal's structure and ground state.", "In r²SCAN+rVV10, a gap as narrow as this crystal's is often half the real one, or less."]}, "run_times": {"this_property": ["r²SCAN+rVV10 single point with electric field gradients (10 atoms, 160 k-points): 34 s on 4 vCPUs (AMD EPYC).", "r²SCAN+rVV10 single point (10 atoms, 160 k-points): 45 s on 4 vCPUs (AMD EPYC).", "Together these used 5.3 vCPU-minutes."]}}